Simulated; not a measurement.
{"material": "amorphous Al₇₂Hf₂₈ oxide", "family": "amorphous high-κ oxides", "design": {"base": "Al", "second": "Hf", "second_percent": 28, "third": null, "third_percent": 0, "fourth": null, "fourth_percent": 0, "nitrogen": 0}, "nominal_atomic_percent": {"Al": 27.27, "Hf": 10.61, "O": 62.12}, "method": "One cell of this glass, which learned potentials quenched from the melt and DFT then relaxed. One cell's values scatter about the glass's. Springs kept the hot anions from pairing. So fast a quench leaves more disorder than a real glass has, and the composition may really crystallise or unmix. VASP then calculated the cells in r²SCAN+rVV10 at one k-point, without spin. A cell counts as relaxed if no force is over 0.15 eV/Å. A learned potential proposes how the ions follow a strain or a field, and directions in which it slides are pinned. That can leave one cell's modulus a fifth too high. The moduli are Voigt's averages, an upper bound. Neighbours are counted within 1.32 times the cation's usual distance to its three nearest anions, and their means are over the cations. The mean bond length averages each kind of bond's median. The formation energy is from the elements' crystals and molecules, whose runs had their own cutoff and k-meshes, with no correction. The electrons' responses are plain r²SCAN's. The spectrum is of independent electrons on a finer mesh, with the empty bands raised by HSE06's shift. Tauc's line is fitted where α is 30,000 to 200,000 per cm, and no gap is given where it ends well below the cells' lowest transitions. The index is at 633 nm, from ε∞ in a finite field, with that spectrum's dispersion.", "check_against_measurements": {"summary": "Against measurements on dense films and bulk glasses of oxides and oxynitrides, this method's mean error, and its root-mean-square error in a change, were: density 1% low and 5% (45 cases); Young's modulus 18% low and 21% (29 cases); index 1% high and 3% (34 cases); dielectric constant κ 3% low and 37% (76 cases); Tauc gap 13% low and 23% (31 cases, and 1 with no value). Over amorphous materials of all sorts, they were 1% high and 2% for 50 bond lengths, and 1% high and 13% for 53 coordination numbers. No formation energy or thermal conductivity was compared.", "properties": {"density": {"bar": "met", "least_change_taken_as_resolved": "12%"}, "Young's modulus": {"bar": "missed, with an error in a change of 21% (23% among films), against a bar of 11% and 64% for predicting no change", "least_change_taken_as_resolved": "26%"}, "refractive index": {"bar": "missed, with an error in a change of 4.1% among films, against a bar of 3.5% and 19% for predicting no change", "least_change_taken_as_resolved": "7%"}, "dielectric constant κ": {"bar": "missed, with an error in a change of 37% (45% among films), against a bar of 15% and 90% for predicting no change", "least_change_taken_as_resolved": "57%"}, "Tauc gap": {"bar": "missed, with an error in a change of 23%, against a bar of 9% and 39% for predicting no change", "least_change_taken_as_resolved": "26%"}, "mean bond length": {"bar": "missed, with an error in a change of 2.7% among films, against a bar of 2% and 22% for predicting no change", "least_change_taken_as_resolved": "4%"}, "mean coordination number": {"bar": "missed, with an error in a change of 13% (15% among films), against a bar of 10% and 69% for predicting no change", "least_change_taken_as_resolved": "17%"}}}, "atoms_in_the_cell": {"Al": 28, "Hf": 11, "O": 64}, "density_g_per_cm3": 5.549, "youngs_modulus_gpa": 156.032, "mean_coordination": 5.282, "mean_bond_length_angstrom": 1.935, "formation_energy_ev_per_atom": -3.364, "bulk_modulus_gpa": 109.444, "shear_modulus_gpa": 61.801, "failures": [], "structure_from_the_learned_potential": {"cubic_cell_side_angstrom": 10.402, "positions_angstrom": {"Al": [[0.856, 8.638, 2.633], [9.156, 6.169, 5.23], [7.484, 6.819, 7.38], [4.959, 5.876, 5.647], [7.772, 9.203, 5.676], [9.792, 7.629, 10.106], [6.997, 6.899, 0.292], [2.295, 7.652, 9.527], [1.938, 2.351, 5.257], [6.678, 7.394, 3.662], [10.151, 0.562, 4.5], [1.435, 10.023, 0.321], [1.569, 6.733, 4.349], [8.458, 9.359, 2.268], [4.607, 5.816, 8.608], [6.852, 4.069, 6.897], [9.615, 3.273, 3.658], [2.679, 9.691, 5.28], [6.173, 3.932, 3.602], [5.565, 9.54, 0.984], [7.497, 9.27, 8.809], [4.171, 2.767, 7.764], [9.031, 4.874, 9.498], [2.92, 10.268, 7.965], [3.567, 10.002, 2.435], [7.294, 1.412, 7.094], [6.605, 3.763, 10.336], [3.221, 4.661, 3.887]], "Hf": [[4.031, 2.61, 0.813], [10.365, 8.539, 7.129], [9.042, 5.673, 2.183], [4.257, 6.374, 1.681], [7.334, 1.725, 2.241], [9.095, 1.376, 9.83], [1.205, 2.698, 8.974], [1.832, 5.485, 7.465], [5.034, 1.113, 5.298], [9.755, 3.585, 6.591], [1.54, 4.763, 0.962]], "O": [[1.496, 3.502, 6.814], [8.909, 0.194, 0.988], [6.797, 0.289, 5.857], [7.934, 3.858, 3.08], [9.953, 2.019, 7.901], [8.143, 6.719, 9.103], [0.136, 6.989, 3.171], [9.973, 9.633, 3.248], [3.592, 2.286, 6.032], [7.564, 0.618, 8.614], [0.755, 7.347, 8.685], [5.843, 6.0, 7.343], [4.846, 5.15, 3.376], [5.964, 2.129, 3.815], [5.359, 6.049, 10.193], [5.524, 7.325, 4.921], [6.235, 6.983, 1.987], [0.711, 6.766, 5.987], [1.567, 0.599, 4.88], [7.982, 2.765, 6.252], [10.191, 4.936, 8.029], [1.694, 9.431, 6.933], [5.822, 3.327, 1.67], [3.557, 4.495, 1.297], [3.259, 6.898, 8.244], [3.997, 10.309, 4.07], [0.017, 4.177, 2.298], [2.035, 2.722, 0.56], [6.762, 10.186, 2.063], [6.969, 8.565, 7.319], [1.918, 10.098, 2.0], [9.984, 4.695, 4.792], [0.619, 8.504, 0.716], [3.088, 5.686, 5.424], [9.286, 9.014, 8.882], [8.983, 1.569, 3.363], [7.447, 4.061, 8.702], [7.563, 2.321, 0.352], [9.903, 3.308, 10.095], [0.073, 2.363, 5.004], [10.157, 5.907, 0.315], [9.41, 10.044, 5.927], [8.528, 7.751, 1.186], [4.999, 3.089, 9.585], [2.083, 8.417, 4.12], [8.154, 5.324, 6.523], [6.426, 8.694, 10.105], [2.692, 9.397, 9.535], [8.742, 7.633, 6.144], [4.45, 0.604, 1.191], [0.69, 0.829, 9.788], [2.39, 5.894, 2.952], [3.826, 4.499, 7.711], [5.788, 2.35, 7.175], [2.588, 6.683, 0.525], [2.98, 1.586, 8.488], [3.988, 10.092, 6.569], [7.599, 8.858, 3.922], [4.285, 8.544, 1.743], [7.737, 5.136, 0.6], [1.883, 4.629, 9.341], [8.029, 6.282, 3.858], [2.528, 3.131, 3.799], [5.905, 4.375, 5.38]]}}, "structure_relaxed_by_dft": {"cubic_cell_side_angstrom": 10.385, "positions_angstrom": {"Al": [[0.857, 8.616, 2.637], [9.154, 6.179, 5.2], [7.487, 6.806, 7.375], [4.941, 5.88, 5.638], [7.755, 9.185, 5.668], [9.777, 7.611, 10.089], [6.996, 6.889, 0.294], [2.282, 7.642, 9.521], [1.935, 2.352, 5.256], [6.652, 7.391, 3.655], [10.142, 0.558, 4.496], [1.426, 10.015, 0.327], [1.575, 6.709, 4.354], [8.45, 9.348, 2.272], [4.599, 5.81, 8.589], [6.837, 4.072, 6.881], [9.604, 3.256, 3.644], [2.682, 9.668, 5.279], [6.162, 3.932, 3.597], [5.554, 9.507, 0.999], [7.476, 9.264, 8.797], [4.172, 2.771, 7.749], [9.023, 4.866, 9.486], [2.922, 10.244, 7.96], [3.547, 9.992, 2.434], [7.3, 1.414, 7.072], [6.593, 3.762, 10.316], [3.222, 4.649, 3.847]], "Hf": [[4.025, 2.604, 0.796], [10.341, 8.532, 7.123], [9.031, 5.663, 2.195], [4.251, 6.364, 1.663], [7.307, 1.732, 2.242], [9.079, 1.379, 9.813], [1.197, 2.69, 8.94], [1.828, 5.48, 7.456], [5.023, 1.11, 5.304], [9.724, 3.597, 6.568], [1.533, 4.733, 0.951]], "O": [[1.486, 3.493, 6.798], [8.902, 0.185, 0.981], [6.788, 0.285, 5.848], [7.923, 3.85, 3.07], [9.912, 2.02, 7.883], [8.152, 6.702, 9.098], [0.119, 6.972, 3.196], [9.962, 9.615, 3.252], [3.586, 2.289, 6.029], [7.546, 0.624, 8.596], [0.744, 7.331, 8.675], [5.845, 5.987, 7.332], [4.85, 5.162, 3.359], [5.949, 2.131, 3.817], [5.355, 6.037, 10.173], [5.505, 7.335, 4.921], [6.219, 7.003, 1.973], [0.698, 6.747, 5.983], [1.566, 0.595, 4.893], [7.96, 2.769, 6.211], [10.183, 4.914, 8.027], [1.699, 9.404, 6.929], [5.809, 3.314, 1.667], [3.545, 4.468, 1.319], [3.251, 6.895, 8.231], [3.988, 10.303, 4.063], [0.015, 4.155, 2.285], [2.032, 2.703, 0.543], [6.753, 10.166, 2.062], [6.954, 8.546, 7.312], [1.898, 10.094, 2.007], [9.96, 4.691, 4.764], [0.632, 8.478, 0.716], [3.076, 5.684, 5.398], [9.263, 8.999, 8.877], [8.963, 1.557, 3.363], [7.449, 4.053, 8.681], [7.553, 2.323, 0.353], [9.903, 3.304, 10.084], [0.072, 2.362, 4.998], [10.148, 5.891, 0.32], [9.395, 10.033, 5.928], [8.524, 7.726, 1.191], [4.995, 3.105, 9.554], [2.078, 8.399, 4.12], [8.158, 5.318, 6.509], [6.416, 8.673, 10.093], [2.687, 9.384, 9.529], [8.728, 7.625, 6.133], [4.442, 0.596, 1.186], [0.692, 0.823, 9.75], [2.374, 5.888, 2.937], [3.821, 4.502, 7.68], [5.787, 2.349, 7.161], [2.595, 6.65, 0.51], [2.994, 1.582, 8.478], [3.992, 10.069, 6.566], [7.597, 8.84, 3.916], [4.254, 8.526, 1.747], [7.722, 5.126, 0.603], [1.894, 4.613, 9.317], [7.99, 6.267, 3.853], [2.522, 3.118, 3.786], [5.89, 4.381, 5.369]]}}, "run_times": ["melt and quench on the learned potential PET-MAD-S 1.6 (with VASP's single points, to correct its pressure), 6 runs (100 to 103 atoms): 3,039 to 7,478 s each on 4 vCPUs (AMD EPYC, Intel Xeon).", "r²SCAN+rVV10 relaxation in VASP, 6 runs (100 to 103 atoms): 182 to 415 s each on 16 vCPUs (AMD EPYC, Intel Xeon).", "r²SCAN response to a field in VASP, 4 runs (103 atoms): 553 to 1,153 s each on 16 vCPUs (AMD EPYC, Intel Xeon).", "r²SCAN+rVV10 force constants in VASP, 4 runs (103 atoms): 524 to 856 s each on 16 vCPUs (AMD EPYC, Intel Xeon).", "r²SCAN+rVV10 elastic constants in VASP, 6 runs (100 to 103 atoms): 425 to 1,101 s each on 16 vCPUs (AMD EPYC, Intel Xeon).", "HSE06 levels in VASP, 4 runs (103 atoms): 104 to 202 s each on 16 vCPUs (AMD EPYC, Intel Xeon).", "r²SCAN optical spectrum in VASP, 4 runs (103 atoms): 601 to 761 s each on 16 vCPUs (AMD EPYC)."]}